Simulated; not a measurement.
{"formula": "EuAl2Se2S2", "space_group": "Cccm", "property": "refractive index and optical absorption", "method": {"name": "r²SCAN+rVV10 by independent particles, moved to HSE06's gap, without excitons, local fields, phonons or spin–orbit coupling", "program": "dft", "known_error": "We have no test on magnets, and in our tests on 54 other crystals with direct gaps over 1.2 eV, it missed the refractive index measured below the gap by 3% on average."}, "notes": ["The onsets share the error of HSE06's gap. In our tests on three rock-salt chalcogenides of divalent europium, HSE06's gap was 1 to 1.5 eV narrower than the measured one, and we have no test on its other compounds.", "The remaining notes are on the crystal's structure and ground state.", "r²SCAN can make the volume of a compound of divalent Eu 5% too small.", "r²SCAN puts europium's filled 4f states too high, so the real gap may be much wider than r²SCAN's.", "r²SCAN+rVV10 can choose the wrong magnetic order, or give one to a crystal that really has none."], "caution": "Some of these results are doubtful; see the notes after them.", "values": {"refractive_index_at_long_wavelengths": 2.12, "electronic_permittivity": 4.51, "refractive_index_at_589_nm": 2.18, "refractive_index_at_589_nm_by_polarisation": {"along a": 2.22, "along b": 2.15, "along c": 2.19}, "birefringence_at_long_wavelengths": 0.071, "birefringence_at_589_nm": 0.073, "abbe_number": 25, "onset_of_direct_absorption_at_1_per_μm_eV": 3.26, "onset_above_band_gap_eV": 0.17, "onset_of_direct_absorption_at_10_per_μm_eV": 6.56, "direct_absorption_at_589_nm_per_μm": 0, "efficiency_of_an_ideal_solar_cell_0.5_μm_thick_by_direct_absorption_percent": 2.3}, "structure": {"cell": {"a": 6.085, "b": 10.509, "c": 10.647}, "sites": [["Eu", "4a", 0, 0, 0.25], ["Al", "8l", 0.0076, 0.2621, 0], ["Se", "8k", 0.25, 0.25, 0.3303], ["S", "8l", 0.2302, 0.0871, 0]], "relaxed_in": "r²SCAN+rVV10", "starting_structure": "a calculated one, made by putting other elements into a structure from the Materials Project or the Crystallography Open Database and relaxing it with the learned potential PET-OMat"}, "ground_state": {"method": "r²SCAN+rVV10", "program": "dft", "energy_above_hull_meV_per_atom": 6, "magnetic_order": "ferromagnetic", "kind_of_order_is_decided_in_this_method": false}, "notes_on_the_results": {"notes": ["Every transition is moved up by 2.09 eV, which makes the least direct gap 3.12 eV, as in HSE06. The band gap in HSE06 is 3.09 eV, and without phonons nothing is absorbed between the two.", "The transition across r²SCAN+rVV10's least direct gap, at Γ, is weak: its Kane energy 2|p|²/m is 0.16 eV, as a mean over polarisations (0.17 along a, 0.19 along b and 0.11 along c). That is summed over the 14 transitions within about 0.03 eV of the lowest. The first transition at that point whose mean Kane energy is 1 eV or more lies 2.83 eV higher.", "Some polarisation reaches 1 per μm at 3.20 eV, and at 3.42 eV all of them do, a spread of 0.22 eV. By axis, it is first reached at 3.24 eV along a, 3.20 eV along b and 3.42 eV along c.", "Up to 10 eV, the mean ε₂, smoothed by 0.1 eV, has peaks of 0.83 at 3.8 eV, 0.89 at 4.3 eV and 12 at 8.1 eV.", "Sunlight (AM1.5G) offers 1.4 mA/cm² above the band gap of 3.09 eV, of which a film 500 nm thick on a mirror, with no reflection at its front, absorbs 0.9. With only the radiative loss of a perfect absorber with that gap, a film's efficiency would be 2.3%. That is as uncertain as the absorption near the edge.", "The shift exceeds the gap that it corrects, so the strength of the absorption near the edge is uncertain. Where that absorption is strong, the index is uncertain too, even at long wavelengths. In a magnet one shift for all transitions is crude, and those within an ion's own shell, which colour many such crystals, are missing. r²SCAN+rVV10 misplaces the f levels of Eu, so the transitions from or to them are unreliable.", "The remaining notes are on the crystal's structure and ground state.", "The magnetic order is undecided, since the lowest states are too close to rank with confidence.", "The gap depends on the order: in r²SCAN+rVV10 and on the same k-points, another state, with opposed spins and no net moment, has a gap that is 0.19 eV wider."]}, "run_times": {"this_property": ["HSE06 single point with band energies (14 atoms, 24 k-points, bands at 4 k-points, spin-polarised): 41 s on 16 vCPUs (Intel Xeon).", "r²SCAN+rVV10 single point with independent-particle optics (14 atoms, 120 k-points, 60-point k-mesh for the optics, 161 bands, k·p interpolation between the k-points, spin-polarised): 90 s on 16 vCPUs (Intel Xeon).", "r²SCAN+rVV10 single point with independent-particle optics (14 atoms, 120 k-points, 1 k-point for the optics, 45 empty bands, spin-polarised): 31 s on 16 vCPUs (AMD EPYC).", "Together these used 43 vCPU-minutes."]}}